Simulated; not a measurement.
{"formula": "Rb2MgMnH6", "space_group": "P-3m1", "property": "magnetic ordering temperature, exchange couplings and magnons", "method": {"name": "r²SCAN fit to collinear orders' energies, with a classical Monte Carlo", "program": "The DFT code and UppASD 6.0.2", "known_error": "On insulators in our tests, it came within a quarter of the measured ordering temperature for 8 of 17, and was mostly too high."}, "notes": ["The couplings are from the energies of collinear orders, with the relaxed crystal held. 12 runs were made, in cells of up to 40 atoms. The k-meshes have 16 to 36 points. The order's distortion, which is averaged out of the structure, is left out of these runs too. It lowers the calculated order, so the model can understate that order's stability and its ordering temperature.", "The Curie–Weiss temperature is much rougher than an ordering temperature, and can have the wrong sign where couplings compete.", "With the same couplings, quantum spins S would have mean-field and Curie–Weiss temperatures (S + 1)/S times as large as these classical ones.", "For Cr, Mn, Fe and Ni, r²SCAN's couplings are about 1.2 to 2.2 times too strong (judging by Alaei et al., arXiv:2504.15764). Classical spins order too low, which partly hides that in the temperature.", "The remaining notes are on the crystal's structure and ground state.", "r²SCAN can choose the wrong magnetic order, or give one to a crystal that really has none."], "caution": "Some of these results are doubtful; see the notes after them.", "values": {"neel_temperature_K": null}, "structure": {"cell": {"a": 6.038, "c": 4.898}, "sites": [["Rb", "2d", "1/3", "2/3", 0.2873], ["Mg", "1a", 0, 0, 0], ["Mn", "1b", 0, 0, 0.5], ["H", "6i", 0.1311, 0.8689, 0.7061]], "relaxed_in": "r²SCAN", "starting_structure": "a calculated one, made by putting other elements into a structure from the Materials Project or the Crystallography Open Database and relaxing it with the learned potential PET-OMat"}, "ground_state": {"method": "r²SCAN", "program": "dft", "energy_above_hull_meV_per_atom": 8, "magnetic_order": "antiferromagnetic"}, "notes_on_the_results": {"notes": ["Those differ slightly, which adds to the error of any difference between the runs, and can by itself fail a check.", "The fit is too poor for any of the figures below to be given as a value. Such a misfit comes from couplings of more than two spins, from orbitals that are filled differently in different orders, or from longer couplings than could be fitted.", "They are fitted to E = −Σ J e·e over pairs of unit vectors, so a positive J favours parallel spins. There are 3 couplings, out to 7.8 Å, which take in those of longer bonds. Of the couplings, 2 are too small to tell from none, and taken as none. The fit misses the energies by 1.4 meV per spin, where those energies span 7.3 meV per spin. The spins are Mn 1.0 μB, by the orders' net moments.", "The chief couplings in meV, each with the first atom's number of such neighbours and how their spins lie: Mn–Mn −2.80 (2 at 4.90 Å, opposed).", "All of one atom's couplings add up to: Mn +5.59 meV. In such a sum each counts as positive where it favours this order. In the model, parallel spins lie 5.6 meV per spin above this order, with the structure held.", "In the model this order is stable against every small turn, so no spiral, canting or other order lies lower.", "In a classical Monte Carlo (UppASD) it orders at 0.65 K, against 22 K in mean field. Its couplings of over a twentieth of the strongest join the spins only into chains. The Monte Carlo's figure then rests on what little holds the order together, and on the shape of the sample that was simulated, so it isn't given as a value. Whether and where the real crystal orders would also depend on quantum fluctuations and on the anisotropy, which is left out. The Curie–Weiss temperature is −22 K for these classical spins.", "Magnons, by UppASD's linear spin-wave theory without anisotropy: their band is 11 meV wide, and long waves travel at 8.3 km/s in the fastest direction. The long waves' speed in the slowest direction couldn't be settled.", "The remaining notes are on the crystal's structure and ground state.", "In its magnetic order, a distortion strains the crystal by up to 1.0% and shifts atoms by up to 0.02 Å, which is averaged out in the structure that is given.", "Without a U, the gap in r²SCAN of a compound with moments on an open d shell can be several times too narrow."]}, "run_times": {"this_property": ["r²SCAN single point, 4 runs (20 atoms, 36 k-points, spin-polarised): 13 to 18 s each on 4 vCPUs (Intel Xeon), summing to 65 s.", "r²SCAN single point, 6 runs (40 atoms, spin-polarised): from 7 s (18 k-points) to 19 s (20 k-points) on 16 vCPUs, summing to 84 s.", "r²SCAN single point, 2 runs (20 atoms, 36 k-points, spin-polarised): 19 to 20 s each on 4 vCPUs (Intel Xeon).", "UppASD, classical Heisenberg Monte Carlo temperature scan with the model's ground state and spin waves (2 spins and 2 couplings per cell, supercells of some thousands of spins): 23 s on 16 vCPUs (Intel Xeon).", "Together these used 35 vCPU-minutes."]}}